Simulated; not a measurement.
{"fragment": "cyclo[C(CH3)N(CH3)SiN(CH3)]", "formula": "SiC4H9N2", "face": "NiSi(010)", "about": "Part of a network of reactions for the thermal atomic layer deposition of NiSi on itself. The slab was cut from the crystal at rev-vdW-DF2's lattice (a = 5.156, b = 3.364, c = 5.600 Å), and is 6.7 Å thick, with its lowest 40% of atoms held and Ni and Si outermost. In rev-vdW-DF2 its surface energy is 16% above that of the lowest face that was tried, (111), at chemical potentials midway between those of the film's equilibria with its two neighbouring solids. In rev-vdW-DF2's tests of this slab with Cl, CO and an adatom, a finer k-mesh than the energies' moved an energy of adsorption by up to 0.01 eV (0.9%), a wider cell (where the site was the same) by 0.05 eV (3.9%), and more held layers by 0.03 eV (2.3%), where the percentages are of those energies' mean size. Large adsorbates in the wide cell also shift the top atoms sideways, by up to 0.5 Å, which those tests don't cover. ", "method": "Plane-wave PAW DFT. rev-vdW-DF2 made the structures and vibrations, from starts that learned potentials proposed, and r²SCAN+rVV10, optB88-vdW and RPBE are single points on those structures. optB88-vdW is close kin to rev-vdW-DF2, so their agreement shows little, and RPBE has no dispersion, so it binds large fragments too weakly. A star marks what is adsorbed. Each fragment is alone in its cell on a clean face, where a film that grows is crowded and rough. Energies are electronic, with no zero-point energy unless they say so. The slab is Ni40Si40, with its lowest 32 atoms held, in a cell of 1.16 nm² by 22.5 Å, with a dipole correction. Its k-mesh is 2×2 shifted for structures and 3×3 shifted for energies, which are extrapolated from a Gaussian smearing of 0.2 eV. Each energy had a search for lower electronic states. rev-vdW-DF2's also tested for a magnet, and the other methods have spin only where it found one. Free molecules and solids were relaxed in rev-vdW-DF2 too, in cells and meshes of their own, and each method has one cutoff for them and the slab. Atoms count as bonded within 1.22 times the sum of their covalent radii plus 0.1 Å, and hollows of different stacking aren't told apart. Wavenumbers are with the slab held still, so by the reduced mass the stretch of a bond to one of its atoms is too low, by up to about half where that atom is much the lighter.", "search": "The learned potential PET-MAD relaxed 112 starts, which were made by docking it at random sites. It then tried 96 changes to the lowest. Another learned potential relaxed 144 more starts. DFT relaxed 5 of the proposed structures.", "known_errors": ["Against 9 binding energies of H, O and small molecules on Ru, Rh and Ir, derived from measurements, the mean absolute error was 0.33 eV (29% of the mean size) in rev-vdW-DF2, 0.49 (43%) in r²SCAN+rVV10, 0.33 (29%) in optB88-vdW and 0.29 (25%) in RPBE. In rev-vdW-DF2, all of them were too strong. RPBE's error is mostly that of NH₃ and two alkanes, which it binds too weakly or not at all. In rev-vdW-DF2, 7 differences between them of over 0.2 eV (0.61 on average) were 25% off, and 100% had the right sign. So rev-vdW-DF2 missed our pass mark (0.2 eV and 25%, with differences under 50% off and 85% right in sign). Trends between faces are barely tested. No measured case had a halogen, a precursor or a large ligand, or was on Mo or a compound.", "A random 75 early fragments were searched again, about three times as hard and from another seed. In rev-vdW-DF2 that found a state over 0.1 eV lower (3% of a mean formation energy) in 6 of them, by at most 0.8 eV. The larger ones among them had had about 50 to 65 starts on PET-MAD, where later ones have 112."], "first_starts_that_became_something_else_on_PET-MAD": {"[CH3][N]1[Si]2[N]([CH3])[C]12[CH3]*": 69, "SiN(C(CH3)(NCH3))(CH3)*": 12, "cyclo[C(CH3)(NCH3)N(CH3)Si]*": 2}, "formation_energy_eV": {"reaction": "4 CH4(g) + 2 NH3(g) + SiH4(g) → cyclo[C(CH3)N(CH3)SiN(CH3)]* + 8.5 H2(g)", "rev-vdW-DF2": 2.57, "r²SCAN+rVV10": 3.03, "optB88-vdW": 2.62, "RPBE": 5.24, "range": "2.67 eV, 79% of their mean size (0.46 eV without RPBE)", "signs": "agree"}, "in_rev-vdW-DF2": {"bonded": "C to 1 Si; N to 1 Ni; Si to 2 Ni and 1 Si; N to 1 Si", "bonds_to_the_slab_Å": {"C5–Si(s)": [2.0], "N6–Ni(s)": [2.1], "Si11–Ni(s)": [2.36, 2.39], "Si11–Si(s)": [2.61], "N12–Si(s)": [1.87]}, "own_bonds_Å": {"C1–C5": 1.51, "C5–N6": 1.49, "N6–C7": 1.46, "N6–Si11": 1.83, "C5–N12": 1.53, "Si11–N12": 2.02, "N12–C13": 1.49}, "bader_charge_e": -0.79, "bader_charges_e": {"C1": 0.02, "C5": 0.01, "N6": -1.3, "C7": 0.33, "Si11": 1.15, "N12": -1.45, "C13": 0.27}, "work_function_eV": {"clean": 5.01, "with_it": 3.91}, "d_band_centre_of_the_bonded_atoms_when_clean_eV": -1.77, "largest_move_of_a_slab_atom_Å": 0.21, "poses_and_their_eV_above_it_on_the_structures_mesh": [["C to 1 Si; N to 1 Ni; Si to 2 Ni and 1 Si; N to 1 Si", 0.0], ["C to 1 Si; N to 1 Si; Si to 2 Ni and 1 Si; N to 1 Ni", 0.02], ["C to 1 Si; N to 1 Si; Si to 2 Ni and 1 Si; N to 1 Ni", 0.1], ["C to 1 Ni and 1 Si; N to 1 Si (×2); Si to 2 Ni and 1 Si", 0.18]], "structure_Å": "C1 0.00 0.00 2.87; H2 0.01 0.48 3.86; H3 -1.04 -0.27 2.61; H4 0.57 -0.94 2.93; C5 0.58 0.87 1.77; N6 1.94 1.42 2.00; C7 2.90 0.75 2.87; H8 2.51 0.67 3.90; H9 3.12 -0.27 2.48; H10 3.83 1.32 2.87; Si11 1.63 3.18 1.59; N12 -0.13 2.20 1.55; C13 -0.94 2.68 2.71; H14 -1.26 3.71 2.49; H15 -1.84 2.05 2.83; H16 -0.35 2.68 3.63; Si(s) 0.97 0.00 0.01; Ni(s) 2.62 1.66 0.03; Si(s) 0.89 5.18 0.08; Ni(s) 3.11 4.14 0.02; Si(s) -1.06 2.48 -0.05"}, "run_times": ["a search for a fragment's poses with the learned potential PET-MAD (96 atoms): 1,203 s on 16 vCPUs (Intel Xeon).", "relaxations with a learned potential, and not DFT (96 atoms): 34 s on one shared H100.", "rev-vdW-DF2 relaxation of a slab, 6 runs (80 to 96 atoms): 40 to 223 s each on 16 vCPUs (AMD EPYC, Intel Xeon).", "rev-vdW-DF2 single point on a slab, with a search for lower electronic states, 3 runs (80 to 96 atoms): 25 to 288 s each on 16 vCPUs (AMD EPYC, Intel Xeon).", "r²SCAN+rVV10 single point on a slab, with a search for lower electronic states, 2 runs (80 to 96 atoms): 243 to 470 s each on 16 vCPUs (Intel Xeon).", "optB88-vdW single point on a slab, with a search for lower electronic states, 2 runs (80 to 96 atoms): 48 to 63 s each on 16 vCPUs (AMD EPYC, Intel Xeon).", "RPBE single point on a slab, with a search for lower electronic states, 2 runs (80 to 96 atoms): 28 to 48 s each on 16 vCPUs (AMD EPYC).", "rev-vdW-DF2 force constants of an adsorbate by finite differences in the DFT code, 3 runs (96 atoms): 397 to 1,144 s each on 16 vCPUs (AMD EPYC, Intel Xeon)."]}